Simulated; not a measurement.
{"property": "adsorption energy", "adsorbate": "BuNH2", "adsorbate_name": "butylamine", "adsorbate_formula": "C4H11N", "surface": "Ru(0001), with a quarter layer of O in hcp hollows (2×2)", "series": ["Adsorption of ammonia and the primary amines, RNH2, on Ru(0001), with a quarter layer of O in hcp hollows (2×2), changing the group R", "Adsorption of butyl compounds, BuX, on Ru(0001), with a quarter layer of O in hcp hollows (2×2), changing the head group X", "Adsorption of BuNH2 on metals with adsorbed O, changing the metal, with its usual cover of O", "Adsorption of BuNH2 on the metals, nitrides and oxides that meet in selective deposition, changing the surface", "Adsorption of BuNH2 on Ru(0001), changing how the surface is ended"], "definition": "The energy of the slab with one adsorbate, less those of the relaxed clean slab and the free adsorbate, so that a negative one means binding. It has no zero-point, thermal or spin–orbit term.", "method": "Plane-wave PAW DFT in our DFT code, with a dipole correction and Gaussian smearing of 0.2 eV, extrapolated to none. r²SCAN+rVV10 relaxed the slabs at a cutoff of 570 eV with a shifted 2×2 mesh, and their energies are single points with a shifted 3×3 mesh. rev-vdW-DF2 and vdW-DF2 each relaxed the lowest structure and its references again, with no search of its own (so a looser form may be lower in it) and with the slab scaled to its own lattice, at 510 eV (570 for vdW-DF2). VASP 6.6.1 repeated the main single points at 600 eV, from two starts of the spins and with a free moment. In at least one of VASP's single points the second start didn't finish, so the first was taken. The free adsorbate is in a box, at Γ with 0.01 eV of smearing, relaxed from a conformer that the learned potential OrbMol chose. Our DFT code's cutoffs are the middle of a smooth edge, and its single points have its search for lower electronic states. The slab's runs have no spin.", "slab": "The slab was cut from the bulk crystal, with 4 atomic layers. The lowest 2 are held at the bulk's places. Its cell has 64 Ru and 4 O, and one adsorbate on one side, which is 0.99 per nm².", "search": "The learned potential PET-MAD with D3 and another learned potential proposed poses from 240 starts and 48 further moves. DFT took a few steps in 10 trials, and went on to relax 3. The search was for the whole molecule, and didn't look for its reactions, whose products may lie much lower. Starts were put in contact, so a barrier may lie between the gas and a structure here.", "known_errors": "This sort of face wasn't checked against measurements. On others r²SCAN+rVV10 mostly bound small adsorbates too strongly, with mean errors of 23% for atoms, radicals and CO on bare metals, 31% for other molecules there and 41% on bare conducting compounds. Against the RPA on its own structures, on Cu, Ru, Mo and TiN, r²SCAN+rVV10 bound molecules more strongly by 0.42 eV on average (44%, in 38 cases), and atoms and radicals by 0.45 eV (12%, in 17). rev-vdW-DF2 did so by 21% and 13%. In 70 random cases, two searches that were at least as thorough as this one differed by over 0.05 eV in five (by up to 1.2 eV, or about 50%), and in a sixth only one of them found a minimum with the molecule whole. So a lower structure is missed in a few per cent or more. In 25 cases, 1.3 to 2 times the area moved the energy by 0.02 eV on average (1%), and 0.19 at most. On ten metallic faces two more held layers moved CO's and O's energies by 0.06 eV on average (2%), and by 0.13 at most.", "adsorption_energy_eV": {"r²SCAN+rVV10": -1.97, "rev-vdW-DF2": -1.77, "vdW-DF2": -1.43, "r²SCAN+rVV10 in VASP": -1.98}, "agreement": "The 3 functionals agree on the sign. They span 0.54 eV, or 27% of r²SCAN+rVV10's value.", "log10_of_the_desorption_rate_per_s": {"about": "Only an estimate, which takes the binding energy for the barrier. Its prefactor of 1e16 per second is assumed, and could be off by two or three powers of ten. Each 0.1 eV of error in the energy is about another, and r²SCAN+rVV10 mostly binds too strongly, so the true rate is probably higher, and may lie outside the range. A reaction may come first.", "150 °C": {"r²SCAN+rVV10": -7, "range_over_the_functionals": [-7, -1]}, "300 °C": {"r²SCAN+rVV10": -1, "range_over_the_functionals": [-1, 3]}}, "in_r²SCAN+rVV10": {"geometry": {"about": "A bond here is a distance within 0.4 Å of the sum of two covalent radii, or 0.3 Å with H.", "binding": "Its N is bonded to 1 Ru of the surface. It donates 1 hydrogen bond.", "bonds_to_the_surface": {"adsorbate N (which had bonds to 1 C and 2 H) to surface Ru": {"ang": [2.22], "bond_index_ICOBI": [0.35]}}, "hydrogen_bonds_ang": [{"adsorbate N–H···O": 2.26}], "height_of_its_lowest_N_over_the_outermost_O_ang": 1.05, "its_most_changed_bonds_free_and_adsorbed_ang": {"C–N": [[1.461, 1.489]], "C–C": [[1.526, 1.514], [1.524, 1.523], [1.523, 1.523]]}, "angles_free_and_adsorbed_deg": {"at its bonded N": [[106.0, 109.8, 109.9], [106.2, 108.7, 109.0]]}, "largest_move_in_the_slab_but_for_H_ang": {"Ru": 0.07}, "shortest_distance_to_its_periodic_images_ang": 5.04}, "parts_of_the_energy_eV": {"straining_the_slab": 0.07, "straining_the_adsorbate": 0.07, "between_its_periodic_images_without_the_slab": 0.0, "joining_the_two_in_those_shapes": -2.11}, "rVV10's_term_within_the_whole_eV": -0.54, "bader_charges_e": {"net_on_the_adsorbate's_atoms": 0.16, "at_its_closest_bonds_before_and_after": {"adsorbate N (which had bonds to 1 C and 2 H)": [-1.04, -1.06], "surface Ru": [-0.01, 0.14]}}, "dipole_of_the_free_adsorbate_debye": 1.37, "work_function_clean_and_covered_eV": [5.29, 4.25], "d_band_centre_of_the_clean_site_from_the_fermi_level_eV": {"Ru": -1.64}, "other_relaxed_structures": [{"binding": "Its N is bonded to 1 Ru of the surface. It donates 1 hydrogen bond.", "closest_bonds": ["adsorbate N (which had bonds to 1 C and 2 H) to surface Ru, 2.20 Å"], "energy_from_the_same_zero_eV": -1.89}, {"binding": "Its N is bonded to 1 Ru of the surface.", "closest_bonds": ["adsorbate N (which had bonds to 1 C and 2 H) to surface Ru, 2.20 Å"], "energy_from_the_same_zero_eV": -1.88}], "structure": {"about": "In Å, from the slab's nearest atom, with z along the outward normal.", "cell_ang": [[10.788, 0.0, 0.0], [-5.394, 9.343, 0.0], [0.0, 0.0, 28.0]], "adsorbate": ["C 4.35 0.75 4.03", "C 3.11 -0.13 4.08", "C 1.94 0.50 3.34", "C 0.75 -0.43 3.19", "N -0.23 0.10 2.21", "H 4.67 0.91 2.99", "H 4.16 1.74 4.46", "H 5.19 0.30 4.57", "H 3.33 -1.10 3.62", "H 2.83 -0.33 5.12", "H 2.28 0.79 2.34", "H 1.63 1.43 3.83", "H 1.08 -1.42 2.84", "H 0.25 -0.57 4.16", "H -1.12 -0.38 2.35", "H -0.40 1.08 2.41"], "nearest_atoms_of_the_slab": ["Ru 0.00 0.00 0.00", "O -2.67 -1.55 1.18", "O 2.72 -1.59 1.14", "O 0.00 3.09 1.17", "Ru 2.72 0.08 0.02", "Ru -2.71 0.08 0.01", "Ru -1.43 2.30 0.01", "Ru 1.44 2.30 0.01", "O 5.40 3.10 1.16", "Ru 1.28 -2.40 0.02", "Ru -1.26 -2.40 0.02", "Ru 3.97 2.29 0.02", "Ru 5.40 0.00 -0.07"]}}, "as_the_other_functionals_relaxed_it": {"rev-vdW-DF2": {"lattice_longer_by_percent": 0.5, "bond_from_its_N_to_Ru_ang": 2.23}, "vdW-DF2": {"lattice_longer_by_percent": 3.6, "binding": "Its N is bonded to 1 Ru of the surface.", "bond_from_its_N_to_Ru_ang": 2.33}}, "orbital_levels_from_the_vacuum_eV": {"about": "An empty level within 1.2 eV of the vacuum is left out.", "r²SCAN+rVV10": {"free_adsorbate": {"highest_filled": -5.62}}}, "runs_below": "They are those on the slab with its adsorbate, and any that ran out of memory. The references' had like inputs, and are left out with their warnings. The first steps were stopped after six on purpose, which our DFT code can call a failure.", "run_times": ["relaxations with a learned potential, and not DFT (84 atoms): 32 s on one shared H100.", "search for poses with the learned potential PET-MAD-S 1.6.0 and D3 (84 atoms): 1,192 s on 16 vCPUs (AMD EPYC).", "r²SCAN+rVV10 first steps from several poses in our DFT code, 3 runs (84 atoms): 398 to 769 s each on 8 vCPUs (AMD EPYC).", "r²SCAN+rVV10 relaxation in our DFT code, 3 runs (84 atoms): 73 to 257 s each on 8 vCPUs (AMD EPYC).", "r²SCAN+rVV10 single point in our DFT code, 3 runs (84 atoms): 379 to 613 s each on 8 vCPUs (AMD EPYC).", "rev-vdW-DF2 relaxation in our DFT code (84 atoms): 195 s on 8 vCPUs (AMD EPYC).", "rev-vdW-DF2 single point in our DFT code (84 atoms): 100 s on 8 vCPUs (AMD EPYC).", "vdW-DF2 relaxation in our DFT code (84 atoms): 376 s on 8 vCPUs (AMD EPYC).", "vdW-DF2 single point in our DFT code (84 atoms): 122 s on 8 vCPUs (AMD EPYC)."]}